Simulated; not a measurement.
{"formula": "Sc3Mn2Co7", "space_group": "R-3m", "property": "magnetic moments under pressure", "method": {"name": "r²SCAN, from cells of slightly less and more volume with the shape and atoms relaxed, at 0 K", "program": "dft", "known_error": "In our tests of r²SCAN on three strongly magnetic metals, the net moment's fall with pressure was within 12% of the measured one in two of them, but three times too small in YFe₂, and in 29 crystals whose d ln m/d ln V was 1 or more, another meta-GGA found no magnetic order in half, and typically differed by a factor of two in the rest."}, "notes": ["The remaining notes are on the crystal's structure and ground state.", "r²SCAN puts the magnetic metals Cr, Fe and Co too low in energy beside many of their compounds, so one that has been made can seem unstable, most of all where that element is among its competing phases.", "r²SCAN can give a metal moments that are too large, or that the real one lacks, and can choose the wrong order."], "structure": {"cell": {"a": 4.946, "c": 23.476}, "sites": [["Sc", "3a", 0, 0, 0], ["Sc", "6c", 0, 0, 0.1415], ["Mn", "6c", 0, 0, 0.3339], ["Co", "3b", 0, 0, 0.5], ["Co", "18h", 0.1646, 0.8354, 0.2472]], "relaxed_in": "r²SCAN", "starting_structure": "a calculated one from the Alexandria database"}, "values": {"log_moment_slope_with_log_volume": 0.77, "hydrostatic_bulk_modulus_GPa": 138}, "ground_state": {"method": "r²SCAN", "program": "dft", "energy_above_hull_meV_per_atom": 47, "magnetic_order": "ferromagnetic"}, "notes_on_the_results": {"notes": ["With 2% less and more volume (steps of 0.02 in ln V), and the shape and atoms relaxed, in the same magnetic order, the pressure changes by +2.89 and −2.63 GPa, which is a bulk modulus of 138 GPa. Each 1% of volume changes a by 0.35% and c by 0.31%.", "The integral of the spin density's size, which is 1.81 μB per atom, changes by −1.53% when squeezed and by +1.54% when stretched, so d ln m/d ln V is 0.77. The net moment changes by −0.131 and +0.135 μB per formula unit."]}, "run_times": {"this_property": ["r²SCAN relaxation in a fixed cell, 5 runs (12 atoms, 500 k-points, spin-polarised): from 13 s (3 steps) to 56 s (4 steps) on 16 vCPUs, summing to 2.5 min."]}}